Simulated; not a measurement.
{"series": "Exchange of hydroxide, oxide or water for Cl⁻, and a proton, to give M(VI) with 2 × chloride, at a net charge of 0", "what_changes": "the element M", "about": "These values are gathered from the members' own records, and the series may have further members that aren't given here. A pair of members is compared in the methods that have both. The methods disagree on it if two put it in opposite orders, each by more than any stated margin, and it's otherwise too close to tell if one is within that margin. Signs are counted likewise. A percentage is null where the mean size is within the margin. Agreement between methods doesn't show that they're right.", "quantities": [{"quantity": "log₁₀ K of exchange, with no outer waters", "methods_and_checks": ["Single points in def2-TZVPD and SMD water, with any CCSD(T) in a local approximation (DLPNO) and near its basis limit, on B3LYP-D4's structures and vibrations of the lowest forms that a learned potential proposed, at 25 °C. Each species' form was chosen by ωB97M-V, allowing for outer waters, and so needn't be its lowest without them, or in another method. We found too few measured constants of this sort to check it. As a rough guide, this is the check of our binding constants. Against 553 binding constants that were measured, or follow from measured constants, ωB97M-V's values with no outer waters were 9.3 powers of ten off on average (185% of their mean size), with a mean error of +9.3.", "The local approximation can err more for a metal's oxo ions than for other species. On seven such reactions it was within 0.04 eV of canonical CCSD(T) for four, and off by 1.0, 2.2 and 2.3 powers of ten for the rest, the last being for HMnO₄'s pKa with no outer waters, which it puts at −2.0 against the canonical −4.3 (about 50% off)."], "members": [{"member": "Cr", "note": "[CrO₂Cl(OH)] + Cl⁻ + H₂O + H⁺ ⇌ [CrO₂Cl₂(H₂O)₂]. Its record lists a doubt.", "ωB97M-V": -4.8, "PBE0-D3(BJ)": -3.6, "r²SCAN-D4": -3.4, "LC-ωPBE-D3(BJ)": -2.7}, {"member": "Mo", "note": "[MoO₂Cl(OH)(H₂O)₂] + Cl⁻ + H⁺ ⇌ [MoO₂Cl₂(H₂O)₂] + H₂O.", "ωB97M-V": 3.0, "PBE0-D3(BJ)": 6.2, "r²SCAN-D4": 4.4, "LC-ωPBE-D3(BJ)": 6.2}, {"member": "W", "note": "[WO₂Cl(OH)(H₂O)₂] + Cl⁻ + H⁺ ⇌ [WO₂Cl₂(H₂O)₂] + H₂O.", "ωB97M-V": 0.7, "PBE0-D3(BJ)": 4.1, "r²SCAN-D4": 2.4, "LC-ωPBE-D3(BJ)": 3.9, "CCSD(T)": 4.9}]}, {"quantity": "the product's shortest bond from the centre to that ligand, in Å", "methods_and_checks": ["B3LYP-D4 in C-PCM water, with no outer waters. Each species' form was chosen by ωB97M-V, allowing for outer waters, and so needn't be its lowest without them, or in another method."], "members": [{"member": "Cr", "note": "In [CrO₂Cl₂(H₂O)₂].", "B3LYP-D4": 2.276}, {"member": "Mo", "note": "In [MoO₂Cl₂(H₂O)₂].", "B3LYP-D4": 2.365}, {"member": "W", "note": "In [WO₂Cl₂(H₂O)₂].", "B3LYP-D4": 2.371}]}, {"quantity": "log₁₀ K of exchange, with 12 outer waters", "methods_and_checks": ["Single points in def2-TZVPD and SMD water, with any CCSD(T) in a local approximation (DLPNO) and near its basis limit, on B3LYP-D4's structures and vibrations of the lowest forms that a learned potential proposed, at 25 °C. Any CCSD(T) has ωB97M-V's outer waters. All methods share their arrangements, which scatter by about 6 kJ/mol a solute, so small differences between members may be chance. We found too few measured constants of this sort to check it. As a rough guide, this is the check of our binding constants. Against 553 binding constants that were measured, or follow from measured constants, ωB97M-V's values with 12 outer waters were 2.5 powers of ten off on average (50% of their mean size), with a mean error of +1.8.", "The local approximation can err more for a metal's oxo ions than for other species. On seven such reactions it was within 0.04 eV of canonical CCSD(T) for four, and off by 1.0, 2.2 and 2.3 powers of ten for the rest, the last being for HMnO₄'s pKa with no outer waters, which it puts at −2.0 against the canonical −4.3 (about 50% off)."], "members": [{"member": "Mo", "note": "[MoO₂Cl(OH)(H₂O)₂] + Cl⁻ + H⁺ ⇌ [MoO₂Cl₂(H₂O)₂] + H₂O.", "ωB97M-V": -6.1, "PBE0-D3(BJ)": -7.7, "r²SCAN-D4": -9.5}, {"member": "W", "note": "[WO₂Cl(OH)(H₂O)₂] + Cl⁻ + H⁺ ⇌ [WO₂Cl₂(H₂O)₂] + H₂O.", "ωB97M-V": -7.4, "PBE0-D3(BJ)": -8.2, "r²SCAN-D4": -9.9, "CCSD(T)": -4.9}]}]}